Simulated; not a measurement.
{"formula": "Ba2NpNbO6", "space_group": "C2/m", "property": "magnetic ground state among collinear orders", "method": {"name": "r²SCAN+U (U = 1 eV on Np)", "program": "dft", "known_error": "Our tests don't give its error for the magnetic order of a compound of Np or Pu, and it can choose the wrong order, or give one to a crystal that really has none."}, "notes": ["The moments are spins alone, and a site's is that within a sphere whose radius is about 0.4 of its atom's shortest bond.", "The values with spin–orbit coupling rest on a further run, with no atom moved and the spins started along c. All the others leave it out. A small change in an actinide's spin doesn't show that the coupling matters little.", "The moments on neptunium are the spins alone, without the orbital moment, which opposes the spin and is usually as large or larger. The real moments on neptunium, and their order, may be quite different, or they may vanish.", "With spin–orbit coupling a gap in r²SCAN+U is usually too narrow, so it needn't be nearer the real one than the gap without."], "caution": "Some of these results are doubtful; see the notes after them.", "structure": {"cell": {"a": 10.468, "b": 6.036, "c": 6.12, "beta": 124.91}, "sites": [["Ba", "4i", 0.2469, 0, 0.7389], ["Np", "2a", 0, 0, 0], ["Nb", "2d", 0, 0.5, 0.5], ["O", "4i", 0.2702, 0, 0.2083], ["O", "8j", 0.0356, 0.2656, 0.3075]], "relaxed_in": "r²SCAN+U (U = 1 eV on Np)", "starting_structure": "a calculated one, made by putting other elements into a structure from the Materials Project or the Crystallography Open Database and relaxing it with the learned potential PET-OMat"}, "values": {"magnetic_order": "antiferromagnetic", "kind_of_order_is_decided_in_this_method": true, "net_moment_μB_per_formula_unit": 0.0, "site_moments_μB": {"Np": [3.29, -3.29]}, "with_spin_orbit": {"sizes_of_spin_moments_μB": {"Np": 3.14}}, "without_it_on_the_same_k_points": {"sizes_of_spin_moments_μB": {"Np": 3.29}}, "list_of_orders": [{"order": "the ground state's order (spins opposed in 2/3 of the Np–Np pairs at 6.04 Å and 1/3 at 6.11 Å)", "energy_meV_per_magnetic_atom": -2.7}, {"order": "spins opposed in 2/3 of the Np–Np pairs at 6.04 Å and 2/3 at 6.11 Å", "energy_meV_per_magnetic_atom": -1.5}, {"order": "parallel spins", "energy_meV_per_magnetic_atom": 0}, {"order": "spins opposed in none of the Np–Np pairs at 6.04 Å and all at 6.11 Å", "energy_meV_per_magnetic_atom": 0.5}]}, "ground_state": {"method": "r²SCAN+U", "program": "dft", "energy_above_hull_meV_per_atom": 25}, "notes_on_the_results": {"notes": ["By their coarse meshes of k-points, the list's energies can be several meV off.", "Spins are opposed in 2/3 of the Np–Np pairs at 6.04 Å and in 1/3 at 6.11 Å. With its spins parallel, the net moment is 4.00 μB per formula unit, which counts the spin outside the spheres too.", "This is the lowest state found from six collinear starts. The list's distances and energies, per Np, are from rougher runs with fewer k-points, on the structure relaxed from parallel spins. With the full k-points, and relaxed only where that promised a gain, this state lies 1.6 meV per Np below parallel spins. Relaxing this order promised next to no gain, so its structure is the one to which the parallel start relaxed.", "The electrons with a U may settle in several states, and this is the lowest that a search found in this cell."]}}